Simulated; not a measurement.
{"formula": "SbP4O12", "space_group": "C2/c", "property": "relaxed structure and formation energy", "method": {"name": "r²SCAN", "program": "dft", "known_error": "On oxides and halides in our tests, it missed measured formation enthalpies by 0.07 eV per atom and volumes by 1% on average. Its competing phases and elements may have used any of our builds. Put on one zero, their energies agreed within 0.13 meV per atom in nine of ten, but about one magnetic run in fifty ended in another state."}, "notes": ["A learned potential took the relaxation's first steps, and DFT finished it. No distortion of lower symmetry was looked for, except any that an order of spins or orbitals brings, so the crystal may be unstable against one.", "The values with spin–orbit coupling rest on a further run, with no atom moved and the spins started along c. All the others leave it out.", "The hull is built from a list of measured and predicted phases of these elements, in the same method. Most of those were relaxed by a learned potential and then loosely by DFT, which in a few left the potential's cell as it was.", "A label such as P1 counts that element's sites, in the structure's order.", "The formation energy is relative to rhombohedral Sb, black P (measured enthalpies usually start from red P or else from white P, which lies higher) and O₂ molecules.", "The relaxed crystal is itself among the listed phases, one from the Materials Project.", "Its gap is called direct or indirect in the zone of the magnetic cell, which is twice as large as the crystal's primitive cell and folds its bands.", "r²SCAN can choose the wrong magnetic order, or give one to a crystal that really has none."], "caution": "Some of these results are doubtful; see the notes after them.", "values": {"formation_energy_eV_per_atom": -2.04, "energy_above_hull_meV_per_atom": 42, "cohesive_energy_eV_per_atom": 4.99, "band_gap_eV": 0.5, "gap_is_direct": false, "least_direct_gap_eV": 0.53, "density_g_per_cm3": 3.49, "volume_Å3_per_atom": 12.25, "magnetic_order": "antiferromagnetic", "kind_of_order_is_decided_in_this_method": true, "net_moment_μB_per_formula_unit": 0.0, "formation_energy_with_spin_orbit_eV_per_atom": -2.037, "band_gap_with_spin_orbit_eV": 0.5, "dimensions_of_bonding": 3, "is_polar": false, "nearest_neighbours_Å": {"P–O": 1.48, "Sb–O": 2.15}, "neighbours": {"Sb": "8 O at 2.15 to 2.47 Å", "P1 and P2": "4 O at 1.48 to 1.61 Å", "O1, O3 and O4": "1 P at 1.49 to 1.51 Å and 1 Sb at 2.15 to 2.27 Å (P–O–Sb 128 to 147°)", "O2": "1 P at 1.48 Å and 1 Sb at 2.47 Å (P–O–Sb 135°)", "O5 and O6": "2 P at 1.57 to 1.61 Å (127 to 136° apart)"}, "lowest_mixture_of_other_formulas": [{"formula": "SbP2O7", "space_group": "Pna2_1", "share_of_atoms": 0.588, "formation_energy_eV_per_atom": -2.056, "structure_is_from": "the Materials Project"}, {"formula": "P2O5", "space_group": "Pnma", "share_of_atoms": 0.412, "formation_energy_eV_per_atom": -2.118, "structure_is_from": "the Materials Project"}], "energy_above_that_mixture_meV_per_atom": 42}, "structure": {"cell": {"a": 15.633, "b": 7.065, "c": 9.123, "beta": 124.24}, "sites": [["Sb", "4e", 0, 0.1996, 0.25], ["P", "8f", 0.1369, 0.4709, 0.1243], ["P", "8f", 0.1423, 0.1314, 0.6866], ["O", "8f", 0.0586, 0.0478, 0.6968], ["O", "8f", 0.0641, 0.4897, 0.4326], ["O", "8f", 0.1217, 0.3015, 0.2069], ["O", "8f", 0.131, 0.1171, 0.5112], ["O", "8f", 0.1525, 0.3478, 0.742], ["O", "8f", 0.25, 0.451, 0.1609]], "relaxed_in": "r²SCAN", "before_relaxation": {"source": "a calculated one from the Materials Project", "space_group": "C2/c", "cell": {"a": 15.906, "b": 7.154, "c": 9.283, "beta": 124.45}, "sites": [["Sb", "4e", 0, 0.2034, 0.25], ["P", "8f", 0.1369, 0.4723, 0.1244], ["P", "8f", 0.1423, 0.1309, 0.6868], ["O", "8f", 0.0614, 0.0478, 0.7025], ["O", "8f", 0.0653, 0.4887, 0.4334], ["O", "8f", 0.12, 0.304, 0.2045], ["O", "8f", 0.1293, 0.1157, 0.5117], ["O", "8f", 0.1524, 0.3472, 0.7413], ["O", "8f", 0.2494, 0.4492, 0.163]]}}, "notes_on_the_results": {"notes": ["Through its 8 O, Sb shares corners with 8 P. Through its 4 O, each P shares corners with 2 Sb and 2 P (P–O–P 127 to 136°).", "Learned potentials relaxed some other structures of this formula and put them higher, and DFT didn't calculate them, so one may still be lower. The nearest are in space groups P2_1/c, P2_1 and P-1, and are estimated to lie about 10, 15 and 15 meV per atom higher.", "Where a spin is spread over several atoms, as here, the gap in r²SCAN was typically about half of HSE06's in our tests.", "By the formula's charges, its Sb has a partly filled s shell, so in the real crystal those ions may split into two valences, and have no moments. In our tests the lowest forms of BaBiO₃, SrBiO₃ and BiO₂ had two Bi sites and no moments."]}, "run_times": {"relaxation_and_ground_state": ["The learned potential PET-MAD, first guess at the structure, which DFT may not use (34 atoms): 16 s on 4 vCPUs (AMD EPYC).", "r²SCAN single point, 16 runs (spin-polarised): from 8 s (34 atoms, 24 k-points) to 87 s (68 atoms, 64 k-points) on 16 vCPUs (AMD EPYC), summing to 4.9 min.", "r²SCAN single point (34 atoms, 36 k-points, light settings): 14 s on 4 vCPUs (AMD EPYC).", "r²SCAN relaxation (34 atoms, 48 k-points, spin-polarised, 9 steps): 41 s on 16 vCPUs (AMD EPYC).", "r²SCAN single point with band energies, 3 runs (68 atoms, spin-polarised): from 31 s (18 k-points, bands at 14 k-points) to 2.6 min (64 k-points, bands at 76 k-points) on 16 vCPUs (AMD EPYC), summing to 4.4 min.", "r²SCAN+SOC single point with band energies (68 atoms, 18 k-points, bands at 14 k-points): 2.6 min on 16 vCPUs (AMD EPYC).", "Together these used 3.4 vCPU-hours."]}}